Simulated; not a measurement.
{"reaction": "BH2(OiPr) → BH2(OH) + propene", "what": "Loss of an alkene from OiPr in isopropoxyborane, in the gas", "ligands": {"OiPr": "isopropoxo", "OH": "hydroxo"}, "about": "Each species is calculated as one uncharged molecule in vacuum, in its lowest form found, whatever its form in a real solid, liquid or vapour. Molecules are chosen to fill series, and some have never been made.", "series": ["Loss of an alkene from OiPr in MH2(OiPr), in the gas", "Loss of an alkene from X in BH2X, in the gas", "Loss of an alkene from OiPr in B(OiPr)Z2, in the gas"], "method": {"program": "The DFT code, in Gaussian basis sets, with all electrons and scalar relativity (X2C).", "structures": "Shapes, conformers and spins were searched with the learned potential OrbMol-v2. The lowest few of each spin were then relaxed in PBE0-D3(BJ), which also gave the harmonic vibrations. That used x2c-TZVPPall on C and H, and the energies' basis on other atoms.", "energies": "Single points on those structures, each with a search for lower electronic states, in x2c-TZVPPall (quadruple zeta from K on) with added diffuse functions, and with no counterpoise correction. Open shells are unrestricted, and so is a singlet where that lowers it. Each species has the spin that is lowest in ωB97M-V, which is the main method. ωB97M(2) is a double hybrid.", "CCSD(T)": "On restricted Hartree–Fock orbitals, in x2c-TZVPPall, plus MP2's change on going to x2c-QZVPPall with added diffuse functions. Hf to Hg instead have cc-pwCVTZ-PP and cc-pwCVQZ-PP, with core potentials. The valence is correlated, with any shells just under it, and the rest is frozen. It isn't extrapolated to a complete basis.", "thermal_terms": "An ideal gas at 1 bar, of rigid rotors with PBE0-D3(BJ)'s unscaled harmonic vibrations. The entropy of modes under about 100 cm⁻¹ is damped by Grimme's formula. Only one conformer counts, so entropies and free energies of floppy molecules are rough. All the methods share these terms, and the spin–orbit shift.", "charges_and_bond_orders": "Intrinsic charges and spin populations come from the DFT code's own form of intrinsic atomic orbitals, and bond orders are Wiberg–Mayer indices in similar orbitals.", "spin_orbit_coupling": "Only degenerate radicals' first-order lowering is counted, from their PBE0 orbitals, or for a free atom from the DFT code's built-in PBE atom."}, "check_against_measurements": "This kind of step is unchecked, as the check had no such case. On 16 measured enthalpies of reductive elimination (of H2, CH4, SiH4 or a halogen, mostly from groups 13 and 14), ωB97M-V is off by a mean of 11 kJ/mol (3.7%), and passes the marks that were set beforehand.", "check_of_the_search": "Of 139 random reactions that were searched again, with 2.5 times the effort and other random starts, 0 of 263 species and 2 of 32 saddles came out over 4 kJ/mol lower. The largest fall in a barrier was 41 kJ/mol (13%). The reaction enthalpies moved by a mean of 0.1 kJ/mol (0.04%). That leaves out 1 whose repeat hadn't ended.", "products_less_reactants": {"enthalpy_at_298_K_kJ_per_mol": {"ωB97M-V": 69.3, "PBE0-D3(BJ)": 77.3, "r²SCAN-D4": 73.6, "ωB97M(2)": 71.5, "CCSD(T)": 66.0}, "agreement": "The 5 values agree on its sign. They span 11 kJ/mol, or 16% of ωB97M-V's.", "its_parts_kJ_per_mol": {"ωB97M-V electronic energy": 78.7, "spin–orbit shift": 0.0, "PBE0-D3(BJ) zero-point energy": -13.1, "heating to 298 K": 3.7}, "PBE0-D3(BJ)_entropy_at_298_K_J_per_mol_K": 170, "ωB97M-V_Gibbs_energy_at_1_bar_kJ_per_mol": {"298 K": 19, "500 K": -16, "700 K": -51}, "D3(BJ)_dispersion's_part_of_PBE0's_value_kJ_per_mol": 7.3}, "barrier": {"path": "One step, in the reactant's spin, in which a hydrogen moves from the alkyl group's second carbon to the ligand's donor atom, whose bond to that group breaks. No other mechanism was searched, and one may be faster.", "search": "It's the lowest found in 24 tries with the learned potential OrbMol-v2, refined in PBE0-D3(BJ). Only the potential's own saddle, which lies close by, was followed downhill to both sides.", "check_against_measurements": "This kind of step is unchecked, as the check had no such case. A check on 9 measured activation energies (of β-hydride elimination from alkyls of B, Al and Ga, and of the decay of SiH4, Si2H6 and GeH4) missed its marks, as only 5 gave a saddle in PBE0. With ωB97M-V added for such saddles, 9 of the same cases give one, and ωB97M-V is off by a mean of 10 kJ/mol (6.3%), and most on Si2H6, whose saddle lies under its products. Its changes between like molecules are 83% off, and too few are clear for a verdict.", "from_the_separate_reactants_to_the_saddle_without_tunnelling": {"enthalpy_at_298_K_kJ_per_mol": {"ωB97M-V": 250.7, "PBE0-D3(BJ)": 241.6, "r²SCAN-D4": 222.3, "ωB97M(2)": 255.6, "CCSD(T)": 258.9}, "agreement": "The 5 values agree on its sign. They span 37 kJ/mol, or 15% of ωB97M-V's.", "its_parts_kJ_per_mol": {"ωB97M-V electronic energy": 273.1, "spin–orbit shift": 0.0, "PBE0-D3(BJ) zero-point energy": -23.5, "heating to 298 K": 1.1}, "PBE0-D3(BJ)_entropy_at_298_K_J_per_mol_K": 15, "ωB97M-V_Gibbs_energy_at_1_bar_kJ_per_mol": {"298 K": 246, "500 K": 243, "700 K": 239}, "D3(BJ)_dispersion's_part_of_PBE0's_value_kJ_per_mol": -0.7}, "saddle_in_PBE0-D3(BJ)": {"imaginary_wavenumber_cm⁻¹": 1408, "breaking": [{"bond": "C–H", "length_Å": 1.285, "order": 0.48}, {"bond": "O–C", "length_Å": 2.139, "order": 0.31}], "forming": [{"bond": "O–H", "length_Å": 1.373, "order": 0.3}], "moving_hydrogen's_intrinsic_charge_e": 0.33, "centre's_intrinsic_charge_e": 0.12, "atoms_Å": "B 0.000 0.000 0.000; H 0.382 -0.198 -1.130; H 0.344 -0.755 0.888; C -1.022 3.411 0.901; C -0.952 2.433 1.899; C 0.267 2.117 2.663; O -0.769 1.030 0.294; H -0.165 4.065 0.770; H -1.991 3.834 0.660; H -0.877 2.390 0.136; H -1.869 1.956 2.224; H 1.162 2.485 2.163; H 0.193 2.614 3.639; H 0.359 1.046 2.845"}}, "rates": {"method": "Transition-state theory for this one path, with no tunnelling or recrossing. It's capped where the step or its reverse would outrun the collisions of hard spheres 5 Å across. It's the forward rate alone, in the high-pressure limit, so a small molecule at a reactor's pressure can be far slower, and a surface far faster. The rates aren't checked against measurements, and an error of 10 kJ/mol changes one 8-fold at 300 °C. The methods share their entropies, whose error can be tenfold too, and isn't in the spread.", "200 °C": {"log10_of_the_rate_per_s": {"ωB97M-V": -13.9, "PBE0-D3(BJ)": -12.9, "r²SCAN-D4": -10.7, "ωB97M(2)": -14.4, "CCSD(T)": -14.8}, "spread_across_methods_in_powers_of_ten": 4.0, "in_ωB97M-V": {"set_by": "the saddle", "ΔH_kJ_per_mol": 252, "log10_of_the_prefactor_of_exp(−ΔH/RT)_per_s": 13.9}}, "300 °C": {"log10_of_the_rate_per_s": {"ωB97M-V": -8.9, "PBE0-D3(BJ)": -8.1, "r²SCAN-D4": -6.3, "ωB97M(2)": -9.4, "CCSD(T)": -9.7}, "spread_across_methods_in_powers_of_ten": 3.3, "in_ωB97M-V": {"set_by": "the saddle", "ΔH_kJ_per_mol": 252, "log10_of_the_prefactor_of_exp(−ΔH/RT)_per_s": 14.0}}, "400 °C": {"log10_of_the_rate_per_s": {"ωB97M-V": -5.4, "PBE0-D3(BJ)": -4.7, "r²SCAN-D4": -3.2, "ωB97M(2)": -5.8, "CCSD(T)": -6.1}, "spread_across_methods_in_powers_of_ten": 2.8, "in_ωB97M-V": {"set_by": "the saddle", "ΔH_kJ_per_mol": 252, "log10_of_the_prefactor_of_exp(−ΔH/RT)_per_s": 14.1}}}, "species": [{"species": "BH2(OiPr)", "name": "isopropoxyborane", "formula": "C3H9BO", "spin": "singlet", "starts_relaxed": {"by the learned potential": 32, "by DFT, until clearly higher": 1}, "in_PBE0-D3(BJ)": {"bonds_to_the_centre": [{"ligand": "H", "count": 2, "distances_Å": {"B–H": 1.196}, "bond_order": 0.97, "relaxed_force_constant_N_per_m": 372, "ligand's_intrinsic_charge_e": 0.01}, {"ligand": "OiPr", "count": 1, "distances_Å": {"B–O": 1.337}, "bond_order": 1.31, "relaxed_force_constant_N_per_m": 711, "ligand's_intrinsic_charge_e": -0.13}], "angles_degrees": {"H–B–H": [123], "H–B–O": [117, 120]}, "centre's_charge_e": {"intrinsic": 0.14, "Bader": 2.05}, "dipole_moment_D": 1.82, "highest_filled_level_eV": -8.48, "orbital_gap_eV": 8.06, "zero_point_energy_kJ_per_mol": 315.5, "entropy_at_298_K_J_per_mol_K": 325, "strongest_harmonic_infrared_bands_[cm⁻¹,km/mol]": [[1409, 127], [1420, 166], [2536, 120], [2642, 179], [3138, 78]], "atoms_Å": "B 0.000 0.000 0.000; H 0.552 -0.590 -0.882; H -0.934 -0.460 0.604; C -0.634 3.295 0.711; C -0.112 2.021 1.336; C 0.946 2.276 2.385; O 0.464 1.217 0.302; H -1.080 3.936 1.474; H -1.391 3.076 -0.042; H 0.181 3.843 0.233; H -0.943 1.459 1.778; H 1.797 2.800 1.944; H 0.541 2.890 3.191; H 1.303 1.338 2.812"}}, {"species": "BH2(OH)", "name": "hydroxyborane", "formula": "H3BO", "spin": "singlet", "starts_relaxed": {"by the learned potential": 24, "by DFT, until clearly higher": 3}, "in_PBE0-D3(BJ)": {"bonds_to_the_centre": [{"ligand": "H", "count": 2, "distances_Å": {"B–H": 1.195}, "bond_order": 0.97, "relaxed_force_constant_N_per_m": 376, "ligand's_intrinsic_charge_e": 0.01}, {"ligand": "OH", "count": 1, "distances_Å": {"B–O": 1.348}, "bond_order": 1.3, "relaxed_force_constant_N_per_m": 685, "ligand's_intrinsic_charge_e": -0.17}], "angles_degrees": {"H–B–H": [123], "H–B–O": [117, 121]}, "centre's_charge_e": {"intrinsic": 0.18, "Bader": 2.06}, "dipole_moment_D": 1.53, "highest_filled_level_eV": -8.88, "orbital_gap_eV": 8.33, "zero_point_energy_kJ_per_mol": 93.1, "entropy_at_298_K_J_per_mol_K": 230, "strongest_harmonic_infrared_bands_[cm⁻¹,km/mol]": [[782, 83], [1178, 116], [1383, 150], [2555, 102], [2657, 172]], "atoms_Å": "B 0.000 0.000 0.000; H 0.407 -1.119 -0.105; H -0.412 0.630 -0.935; O 0.020 0.541 1.235; H -0.316 1.438 1.266"}}, {"species": "propene", "name": "propene", "formula": "C3H6", "smiles": "C=CC", "spin": "singlet"}], "run_times": ["search over shapes, conformers and spins, with the learned potential OrbMol-v2, 3 runs (5 to 14 atoms): 17 to 42 s each on 4 vCPUs (AMD EPYC).", "PBE0-D3(BJ) relaxations and vibrations, in the DFT code, 3 runs (5 to 14 atoms): 12 to 97 s each on 4 vCPUs (AMD EPYC).", "single points in four functionals, with PBE0's charges and bond orders, in the DFT code, 4 runs (5 to 14 atoms): 25 to 100 s each on 4 vCPUs (AMD EPYC).", "CCSD(T) in a triple-zeta basis, and MP2 in a quadruple-zeta one, in the DFT code, 2 runs (14 atoms): 40 to 50 s each on 16 vCPUs (AMD EPYC).", "CCSD(T) in a triple-zeta basis, and MP2 in a quadruple-zeta one, in the DFT code (5 atoms): 9 s on 4 vCPUs (AMD EPYC).", "CCSD(T) in a triple-zeta basis, and MP2 in a quadruple-zeta one, in the DFT code (9 atoms): 7 s on 8 vCPUs (AMD EPYC).", "search for the saddle point, with the learned potential OrbMol-v2 (14 atoms): 162 s on 4 vCPUs (AMD EPYC).", "PBE0-D3(BJ) saddle search and vibrations, in the DFT code (14 atoms): 61 s on 4 vCPUs (AMD EPYC)."]}